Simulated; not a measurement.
{"formula": "Sr2FeWO6", "space_group": "P-1", "property": "Bader charges", "method": {"name": "r²SCAN+U (U = 2.5 eV on Fe and 3 eV on W), with Bader's analysis of the density", "program": "our DFT code", "known_error": "In our tests on over 100 crystals, our DFT code's and VASP's mean charges of an element differed by 0.01 e in the median, and by about 0.3 e at most, in perchlorates, where our DFT code's match a calculation with all the electrons."}, "notes": ["A Bader charge is not an oxidation state: in a salt it's usually smaller, and in an alloy it also counts how the atoms share the space.", "Our own script averages the atoms' charges, and gives any maximum of the density on a bond between two like atoms of a non-metal or metalloid to those atoms.", "The values leave out spin–orbit coupling.", "The remaining notes are on the crystal's structure and ground state.", "In our tests on oxides, the gap in r²SCAN with a U missed measured ones by 0.5 eV on average, and was about as often too wide as too narrow.", "r²SCAN+U can choose the wrong magnetic order, or give one to a crystal that really has none."], "caution": "The crystal's structure or ground state is in some doubt; see the notes after the results.", "structure": {"cell": {"a": 5.578, "b": 5.693, "c": 9.709, "alpha": 89.21, "beta": 73.24, "gamma": 60.29}, "sites": [["Sr", "2i", 0.2516, 0.3795, 0.1265], ["Sr", "2i", 0.2516, 0.8745, 0.6219], ["Fe", "1a", 0, 0, 0], ["Fe", "1g", 0, 0.5, 0.5], ["W", "2i", 0.495, 0.2479, 0.7515], ["O", "2i", 0.211, 0.1439, 0.8463], ["O", "2i", 0.2294, 0.6526, 0.3475], ["O", "2i", 0.2659, 0.5912, 0.8802], ["O", "2i", 0.287, 0.0929, 0.3793], ["O", "2i", 0.2732, 0.4173, 0.6194], ["O", "2i", 0.299, 0.9139, 0.1165]], "relaxed_in": "r²SCAN+U (U = 2.5 eV on Fe and 3 eV on W)", "starting_structure": "a calculated one from the Materials Project"}, "values": {"mean_charges_e": {"Sr": 1.64, "Fe": 1.52, "W": 3.16, "O": -1.33}, "mean_basin_volumes_Å3": {"Sr": 15.9, "Fe": 9.0, "W": 8.4, "O": 12.9}}, "ground_state": {"method": "r²SCAN+U", "program": "our DFT code", "energy_above_hull_meV_per_atom": 0, "magnetic_order": "antiferromagnetic"}, "notes_on_the_results": {"notes": ["The remaining notes are on the crystal's structure and ground state.", "The lowest calculated mixture of competing phases rests on the fitted energy of Fe, with which that metal's compounds are usually off by 0.1 eV for each of its atoms, and seldom by over 0.3. Alloys and other metal-rich compounds of Fe are left out in r²SCAN+U, and one of them might lower the mixture."]}, "run_times": {"this_property": ["Our DFT code, r²SCAN+U single point with Bader charges (40 atoms, 84 k-points, spin-polarised): 2.3 min on 16 vCPUs (AMD EPYC)."]}}